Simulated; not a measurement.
{"formula": "Ba2ThTcO6", "space_group": "Fm-3m", "property": "magnetic ground state among collinear orders", "method": {"name": "r²SCAN", "program": "dft", "known_error": "On insulators without a U in our tests, it told rightly whether a magnet has a net moment or is an antiferromagnet in 124 of 135, missed measured ordered moments by 0.4 μB on average, and gave an order to 9 of 22 that really have none. Its competing phases and elements may have used any of our builds. Put on one zero, their energies agreed within 0.13 meV per atom in nine of ten, but about one magnetic run in fifty ended in another state."}, "notes": ["The moments are spins alone, and a site's is that within a sphere whose radius is about 0.4 of its atom's shortest bond. That holds only a third to three quarters of a 4d or 5d ion's spin.", "The values with spin–orbit coupling rest on a further run, with no atom moved and the spins started along c. All the others leave it out."], "caution": "Some of these results are doubtful; see the notes after them.", "structure": {"cell": {"a": 8.585}, "sites": [["Ba", "8c", 0.25, 0.25, 0.25], ["Th", "4a", 0, 0, 0], ["Tc", "4b", 0.5, 0.5, 0.5], ["O", "24e", 0.265, 0, 0]], "relaxed_in": "r²SCAN", "starting_structure": "a calculated one from the Alexandria database"}, "values": {"magnetic_order": "antiferromagnetic", "kind_of_order_is_decided_in_this_method": true, "net_moment_μB_per_formula_unit": 0.0, "site_moments_μB": {"Tc": [1.69, -1.69], "O": [0.05, -0.05]}, "with_spin_orbit": {"sizes_of_spin_moments_μB": {"Tc": 1.69}}, "without_it_on_the_same_k_points": {"sizes_of_spin_moments_μB": {"Tc": 1.7}}, "list_of_orders": [{"order": "the ground state's order (spins opposed in 2/3 of the Tc–Tc pairs at 6.07 Å)", "energy_meV_per_magnetic_atom": -39}, {"order": "spins opposed in half of the Tc–Tc pairs at 6.07 Å", "energy_meV_per_magnetic_atom": -30}, {"order": "parallel spins", "energy_meV_per_magnetic_atom": 0}, {"order": "no moments", "energy_meV_per_magnetic_atom": 1339}]}, "ground_state": {"method": "r²SCAN", "program": "dft", "energy_above_hull_meV_per_atom": 55}, "notes_on_the_results": {"notes": ["By their coarse meshes of k-points, the list's energies can be several meV off.", "Spins are opposed in 2/3 of the Tc–Tc pairs at 6.07 Å and in none at 8.59 Å. The spins form alternating (100) layers, 4.3 Å apart. With its spins parallel, the net moment is 3.00 μB per formula unit, which counts the spin outside the spheres too.", "This is the lowest state found from four collinear starts. The list's distances and energies, per Tc, are from rougher runs with fewer k-points, on the structure relaxed from parallel spins. With the full k-points, and relaxed only where that promised a gain, this state lies 39 meV per Tc below parallel spins. Relaxing this order promised next to no gain, so its structure is the one to which the parallel start relaxed. In the list, the state at +1339 is a metal.", "Without a U, the gap in r²SCAN of a compound with moments on an open d shell can be several times too narrow."]}}